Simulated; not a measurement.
{"formula": "Ta4C3N", "space_group": "Pm-3m", "property": "dilute substitutional solute", "of": {"solute": "Cu"}, "method": {"name": "r²SCAN supercell, relaxed in a fixed cell and corrected for its strain", "program": "dft", "known_error": "In pure non-magnetic metals, plain r²SCAN missed 22 measured heats of solution by 0.13 eV on average and up to 0.5, 32 changes of volume by 0.6 Å³ and up to 3.8, with transition metals' the worst, and 18 bindings with a vacancy by 0.07 eV and up to 0.2, and all three heats at saturation were 0.3 to 0.7 eV too high; no compound was checked."}, "notes": ["One atom of Cu took the place of one of Ta or C or N in a supercell of 72 atoms that repeats every 9.9 Å, and the atoms were relaxed in the fixed cell. Each of four unlike sites was calculated.", "No site between the atoms was calculated. Each relaxation kept its starting symmetry, so a lower form with less would have been missed. Zero-point motion and the entropy of vibrations are left out.", "An element's sites are numbered in the order in which the structure lists them.", "The values leave out spin–orbit coupling."], "values": {"replaces": "Ta", "site": ["Ta", "3c", 0, 0.5, 0.5], "heat_of_solution_from_its_element_eV": 1.36, "chemical_potential_of_the_replaced_atom_for_that_heat_from_its_element_eV": -1.38, "heat_of_solution_at_saturation_eV": 1.36, "change_of_volume_Å3_per_solute_atom": -0.8, "strongest_binding_with_a_neighbouring_vacancy_eV": 0.5, "that_vacancy_is_of": "C"}, "structure": {"cell": {"a": 4.445}, "sites": [["Ta", "1a", 0, 0, 0], ["Ta", "3c", 0, 0.5, 0.5], ["C", "3d", 0.5, 0, 0], ["N", "1b", 0.5, 0.5, 0.5]], "relaxed_in": "r²SCAN", "starting_structure": "an ordered model of a disordered alloy, made by putting other elements into a structure from the Materials Project or the Crystallography Open Database and relaxing it with the learned potential PET-OMat"}, "ground_state": {"method": "r²SCAN", "program": "dft", "energy_above_hull_meV_per_atom": 81, "magnetic_order": "none"}, "notes_on_the_results": {"notes": ["Its heat of solution on Ta2 is 1.36 eV, counted from fcc Cu (space group Fm-3m). That is for the growth of the host that favours the solute most, with a chemical potential, counted from the element at 0 K, of −1.38 eV for Ta, in equilibrium with elemental C and solid TaN from the Materials Project. It would be 2.42 eV on Ta1, 2.79 eV on C and 3.23 eV on N, in the growth that favours each. So those differences aren't site preferences. In a growth in which the host is poorest in Ta, the Cu prefers the site of Ta2 to that of C by 1.78 eV. In a growth in which the host is poorest in C, the Cu prefers the site of Ta2 to that of C by 1.07 eV. In a growth in which the host is poorest in N, the Cu prefers the site of Ta2 to that of C by 1.07 eV. None of the compounds of Cu that were calculated would form first in that growth, so the heat at saturation is the same. The higher that is, the less dissolves. The host lies 81 meV per atom above its competing phases, which set the chemical potentials. Its own atoms' are on average that much higher, and one element's may be several times that, which would shift the heats.", "Relaxing moves the nearest atoms: 4 C by 0.01 Å outwards on average; 2 N by 0.10 Å outwards on average. By the cell's stress and the host's bulk modulus, each atom of Cu would shrink the crystal by 0.8 Å³, or 7% of a mean atom's volume. The Cu has next to no moment.", "Its binding energy with a vacancy of C at 2.22 Å is 0.50 eV, so they attract. There the Cu, which is on Ta2, moves 0.77 Å towards the empty site, which is 35% of the way. With other neighbours it is 0.08 eV for N at 2.22 Å and −0.26 eV for Ta2 at 3.14 Å. Each is counted from the solute and the vacancy in cells of their own, with every cell corrected for its strain. With the vacancy of C at 2.22 Å, the Cu has gone 35% of the way to that site, and the pair might part more easily by leaving it there. With the vacancy of N at 2.22 Å, the Cu has gone 30% of the way to that site, and the pair might part more easily by leaving it there. A lone vacancy takes 0.15 eV on Ta2, 0.26 eV on N, 0.37 eV on C and 1.62 eV on Ta1, in the growth for which the heat of solution is given.", "With a vacancy of Ta1 at 3.14 Å, the Cu moves over half way into the empty site, and the cell lies 0.10 eV under the two apart. That can part into other defects than those two, so it isn't counted as a binding, though it may be bound."]}, "run_times": {"this_property": ["Choice of a supercell: 2 s on 16 vCPUs (AMD EPYC).", "r²SCAN single point, 3 runs (8 atoms, 1,458 k-points): 8 to 10 s each on 4 vCPUs (AMD EPYC), summing to 27 s.", "r²SCAN single point, 28 runs: from 26 s (71 atoms, 3×3×3 k-mesh, spin-polarised) to 5.3 min (71 atoms, 162 k-points) on 16 vCPUs (AMD EPYC), summing to 60 min.", "r²SCAN relaxation in a fixed cell, 24 runs (3×3×3 k-mesh): from 21 s (72 atoms, 5 steps) to 4.0 min (71 atoms, 11 steps) on 16 vCPUs, summing to 35 min.", "Together these used 25 vCPU-hours.", "Its runs, timed or not, include those on the perfect crystal, but not any shared ones behind its elements' energies and its competing phases."]}}